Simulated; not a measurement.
{"material": "amorphous SiO₂/largely crystalline HfO₂ with an oxide layer of 75% Ba and 25% Y", "family": "dipole layers between amorphous silica and largely crystalline hafnia", "design": {"dopant": "Ba", "codopant": "Y", "share": 25}, "added_cations_1e14_per_cm2": {"Ba": 5.44, "Y": 1.81}, "method": "Learned potentials made this structure. NEP89 quenched the two films, and PET-MAD relaxed them, and then, with every mass set to 25 u, melted the middle of the stack at 5000 K, held it at 3200 K for 4.5 ps, cooled it to 1400 K in 9 ps and then to 100 K, and relaxed it. r²SCAN at 500 eV (PAW, Γ point, dipole correction) then relaxed it for up to 12 steps, towards 0.12 eV/Å. Atoms tagged 0 stayed where the potentials put them, and those tagged 2 moved as one body. The undoped stacks' and crystalline oxides' values were calculated beforehand in the DFT code, with the same PAW files. A threshold shift is the vacuum step of a blank, which is the same stack with a layer of HfO₂, less this stack's.", "check_against_measurements": "This method missed its check: for six elements, differences between mean shifts were 0.32 V off, where 0.25 was allowed and predicting no change gives 0.44. That supports a large change's direction, and not its size. The other quantities are unchecked. No measured shift was compared for Ba. Measured with Y alone, in other stacks: −0.14 V for 0.1 nm of its oxide, and −0.22 V for 0.7 nm (Zheng et al., IEEE Transactions on Electron Devices, 2022).", "limits": "There is no silicon channel, gate metal or fixed charge, and the layer was put at the interface by hand. The potentials have no explicit long-range electrostatics. PET-MAD's energies favour large dipoles more than r²SCAN's do, so it probably exaggerates differences between layers. The slab's free faces can set its gap. The melt's height is fixed by an assumed volume for each oxide, which the added thickness mostly repeats.", "note": "This is one small glass. Its step scatters from glass to glass by 0.6 to 1.2 V, depending on the layer, so only the mean of many is a prediction. A state's shares are as the DFT code divides it among the atoms, and another division would give other shares.", "zero_of_the_shifts": "The blank only adds HfO₂ to HfO₂, which should shift nothing, yet its vacuum step lies 0.26 ± 0.05 V from that of the stack with no layer, for an unknown cause. So the zero of these shifts is unsure by about that much, and those from the blank were mostly more negative than the measured ones.", "threshold_shift_of_all_cells_V": {"mean": -1.22, "standard_error": 0.086, "cells": 128, "mean_from_the_stack_with_no_layer": -0.955}, "r2SCAN": {"vacuum_step_hafnia_less_silica_eV": -0.626, "slab_gap_eV": 4.16, "highest_filled_state_shares": {"O": 0.94, "Si": 0.0, "Hf": 0.05, "Ba": 0.01, "Y": 0.0}, "lowest_empty_state_shares": {"O": 0.59, "Si": 0.04, "Hf": 0.19, "Ba": 0.15, "Y": 0.02}, "threshold_shift_V": -0.918, "largest_force_left_eV_per_angstrom": 0.115, "dopants": {"Ba": {"effective_coordination_number": 4.97, "oxygen_bond_angstrom": 2.673, "share_of_its_oxygens_on_Si": 0.52, "share_of_its_oxygens_on_Hf": 0.43}, "Y": {"effective_coordination_number": 4.73, "oxygen_bond_angstrom": 2.199, "share_of_its_oxygens_on_Si": 0.5, "share_of_its_oxygens_on_Hf": 0.4}}, "Si_O_Si_bridges": 44, "oxygens_on_one_Si": 8, "O_O_bonds": 0}, "structure_from_the_learned_potentials": {"cell_angstrom": [10.5, 10.5, 30.0], "elements": "O Si Si Si O O O Si O O O O O O O Si O O Si Si O O Si O O Si O O Si O Si O Si O Si O O O Si O O O O O Si Si O O O Si O O O O Si O O Si O O O O O Si O Si O Si Si Si O O O O O Hf O Hf O O Hf Hf Hf Hf Hf O O O Hf O O O O Hf O Hf O O O O O O O O O O O O O Hf O Hf Hf O Hf Hf O O O O Hf Hf O O O Hf O O Hf O Hf Hf Hf O O O Hf O O O O Hf O O O O O O Ba Y Y Ba Ba Ba O O O O Ba O Ba", "tags": "11101010011010101100010010001110100001111110111101101010100001010011101011112111111121212122222122121222122212212221111121112221112222112212212111111111111111111", "positions_angstrom": [[8.959, 7.851, 12.195], [6.336, 9.977, 10.385], [2.105, 8.128, 13.219], [6.634, 8.382, 7.658], [6.17, 2.765, 13.663], [3.826, 2.789, 8.973], [7.175, 0.859, 10.401], [9.465, 2.589, 8.426], [0.504, 2.255, 7.962], [6.849, 9.195, 11.732], [2.355, 7.473, 9.726], [0.215, 10.23, 7.92], [3.296, 8.902, 12.45], [9.564, 5.928, 6.239], [4.771, 10.244, 10.69], [0.152, 10.073, 6.284], [0.632, 1.987, 12.761], [8.587, 4.824, 10.68], [8.408, 1.641, 5.989], [4.251, 2.934, 7.434], [5.741, 6.997, 7.66], [2.871, 0.942, 12.179], [5.97, 5.375, 7.581], [7.142, 5.053, 6.517], [6.904, 6.829, 10.702], [5.689, 0.572, 6.251], [8.088, 7.968, 7.115], [10.138, 7.206, 8.549], [1.582, 1.661, 11.525], [2.233, 6.665, 12.427], [7.083, 5.196, 10.499], [8.391, 1.663, 7.624], [3.509, 3.494, 10.391], [6.766, 9.087, 9.1], [2.854, 0.858, 6.297], [1.548, 0.157, 5.625], [4.211, 0.313, 5.581], [1.235, 0.814, 10.161], [0.695, 7.365, 9.697], [6.724, 7.365, 13.456], [3.485, 5.14, 10.452], [9.316, 0.002, 11.696], [2.013, 3.136, 10.913], [4.683, 4.481, 7.134], [10.001, 9.043, 11.803], [4.032, 10.321, 12.169], [6.253, 4.701, 11.84], [9.389, 2.171, 9.99], [3.076, 2.492, 6.372], [7.737, 2.346, 13.823], [0.79, 5.92, 10.523], [6.43, 4.784, 9.017], [0.181, 8.694, 10.416], [9.149, 4.119, 8.03], [7.331, 7.65, 12.006], [2.651, 0.53, 7.907], [2.113, 8.04, 14.798], [9.586, 7.378, 7.016], [9.504, 0.503, 5.591], [8.792, 3.213, 5.59], [6.974, 1.133, 5.401], [4.555, 2.899, 11.458], [6.045, 9.573, 6.746], [5.27, 3.719, 12.671], [5.433, 1.809, 7.288], [8.686, 4.574, 6.536], [0.678, 8.979, 12.924], [8.559, 1.33, 11.094], [2.397, 6.256, 10.851], [1.196, 0.878, 8.541], [8.318, 2.398, 12.28], [10.424, 8.464, 6.118], [1.594, 10.389, 20.427], [5.823, 9.909, 16.134], [1.394, 2.58, 20.949], [10.314, 3.88, 20.469], [10.218, 1.276, 22.784], [3.034, 3.925, 20.459], [6.702, 5.543, 19.076], [9.244, 5.5, 17.646], [4.974, 1.385, 19.453], [8.538, 1.308, 19.224], [10.345, 9.188, 20.396], [6.747, 9.262, 20.529], [6.718, 5.055, 24.173], [4.324, 5.253, 19.902], [4.969, 9.007, 24.537], [4.993, 2.798, 20.947], [4.969, 7.639, 23.067], [1.376, 4.967, 19.872], [3.214, 3.805, 22.587], [6.718, 6.523, 22.778], [10.221, 3.804, 22.59], [10.217, 5.054, 24.176], [3.216, 1.276, 22.782], [7.39, 9.686, 17.201], [4.965, 3.758, 24.538], [1.47, 9.004, 24.539], [8.42, 0.95, 17.191], [10.217, 6.524, 22.782], [4.974, 10.464, 20.852], [1.47, 3.757, 24.549], [1.467, 0.946, 24.599], [8.468, 0.95, 24.598], [1.629, 0.933, 16.843], [8.464, 6.202, 24.596], [6.725, 3.802, 22.59], [4.969, 0.948, 24.591], [6.715, 2.662, 18.983], [4.968, 2.389, 23.066], [6.725, 9.052, 22.584], [1.583, 1.198, 18.805], [1.467, 7.638, 23.064], [1.467, 6.2, 24.597], [8.468, 7.641, 23.065], [8.488, 6.643, 19.132], [8.466, 2.648, 20.902], [10.057, 7.911, 18.851], [0.883, 4.131, 15.981], [3.47, 0.124, 18.786], [10.218, 10.301, 24.17], [3.2, 9.154, 20.436], [8.711, 5.132, 20.49], [8.322, 8.869, 15.707], [3.22, 6.524, 22.782], [6.72, 10.304, 24.169], [10.22, 9.053, 22.583], [8.372, 7.836, 20.927], [6.833, 4.019, 20.409], [3.297, 7.924, 18.853], [1.467, 2.391, 23.073], [8.47, 2.393, 23.071], [3.217, 10.3, 24.169], [8.473, 3.758, 24.548], [7.984, 0.844, 14.303], [3.235, 2.619, 18.949], [3.217, 5.053, 24.174], [6.721, 1.275, 22.779], [8.503, 10.358, 20.658], [4.97, 6.201, 24.599], [8.471, 9.007, 24.54], [5.04, 6.795, 18.901], [3.217, 9.052, 22.582], [1.485, 7.968, 20.993], [5.112, 7.889, 20.825], [4.267, 4.404, 13.708], [10.136, 2.75, 18.776], [6.629, 0.176, 18.962], [10.113, 4.47, 12.448], [6.71, 9.601, 14.148], [9.543, 3.591, 16.715], [2.535, 2.713, 14.868], [6.106, 5.618, 15.21], [3.503, 9.224, 16.565], [4.75, 6.656, 16.976], [4.985, 0.11, 13.402], [10.249, 0.178, 18.913], [8.453, 3.483, 14.73], [10.289, 10.366, 15.281], [6.94, 8.129, 18.654], [1.343, 6.308, 17.58]]}, "structure_after_r2SCAN": {"cell_angstrom": [10.5, 10.5, 30.0], "elements": "O Si Si Si O O O Si O O O O O O O Si O O Si Si O O Si O O Si O O Si O Si O Si O Si O O O Si O O O O O Si Si O O O Si O O O O Si O O Si O O O O O Si O Si O Si Si Si O O O O O Hf O Hf O O Hf Hf Hf Hf Hf O O O Hf O O O O Hf O Hf O O O O O O O O O O O O O Hf O Hf Hf O Hf Hf O O O O Hf Hf O O O Hf O O Hf O Hf Hf Hf O O O Hf O O O O Hf O O O O O O Ba Y Y Ba Ba Ba O O O O Ba O Ba", "tags": "11101010011010101100010010001110100001111110111101101010100001010011101011112111111121212122222122121222122212212221111121112221112222112212212111111111111111111", "positions_angstrom": [[9.043, 7.756, 11.98], [6.363, 9.944, 10.404], [2.116, 7.975, 13.188], [6.634, 8.382, 7.658], [6.254, 2.633, 13.6], [3.826, 2.789, 8.973], [7.202, 0.825, 10.423], [9.465, 2.589, 8.426], [0.504, 2.255, 7.962], [6.915, 9.136, 11.711], [2.44, 7.343, 9.632], [0.215, 10.23, 7.92], [3.263, 8.756, 12.358], [9.564, 5.928, 6.239], [4.808, 10.189, 10.756], [0.152, 10.073, 6.284], [0.654, 1.835, 12.766], [8.674, 4.829, 10.63], [8.408, 1.641, 5.989], [4.251, 2.934, 7.434], [5.741, 6.997, 7.66], [2.916, 0.831, 12.226], [5.97, 5.375, 7.581], [7.142, 5.053, 6.517], [6.896, 6.775, 10.643], [5.689, 0.572, 6.251], [8.088, 7.968, 7.115], [10.138, 7.206, 8.549], [1.639, 1.562, 11.551], [2.227, 6.53, 12.375], [7.16, 5.156, 10.462], [8.391, 1.663, 7.624], [3.565, 3.425, 10.426], [6.766, 9.087, 9.1], [2.854, 0.858, 6.297], [1.548, 0.157, 5.625], [4.211, 0.313, 5.581], [1.288, 0.788, 10.153], [0.774, 7.288, 9.635], [6.892, 7.273, 13.388], [3.561, 5.059, 10.473], [9.395, -0.086, 11.6], [2.09, 3.059, 11.004], [4.683, 4.481, 7.134], [10.094, 8.96, 11.715], [4.043, 10.167, 12.218], [6.379, 4.601, 11.8], [9.429, 2.117, 9.962], [3.076, 2.492, 6.372], [7.835, 2.26, 13.747], [0.847, 5.826, 10.428], [6.43, 4.784, 9.017], [0.394, 8.649, 10.383], [9.149, 4.119, 8.03], [7.414, 7.581, 11.917], [2.651, 0.53, 7.907], [2.163, 7.865, 14.764], [9.586, 7.378, 7.016], [9.504, 0.503, 5.591], [8.792, 3.213, 5.59], [6.974, 1.133, 5.401], [4.633, 2.81, 11.459], [6.045, 9.573, 6.746], [5.389, 3.65, 12.636], [5.433, 1.809, 7.288], [8.686, 4.574, 6.536], [0.693, 8.84, 12.911], [8.623, 1.26, 11.061], [2.446, 6.161, 10.794], [1.196, 0.878, 8.541], [8.417, 2.359, 12.216], [10.424, 8.464, 6.118], [2.023, 10.324, 20.202], [6.142, 9.963, 16.094], [1.845, 2.492, 20.672], [10.761, 3.799, 20.226], [10.675, 1.206, 22.529], [3.457, 3.868, 20.185], [7.057, 5.522, 18.965], [9.518, 5.453, 17.336], [5.42, 1.334, 19.203], [9.014, 1.218, 19.01], [10.791, 9.083, 20.144], [7.189, 9.202, 20.302], [7.175, 4.985, 23.917], [4.55, 5.264, 19.482], [5.426, 8.937, 24.282], [5.45, 2.787, 20.662], [5.426, 7.569, 22.811], [1.772, 4.874, 19.577], [3.67, 3.734, 22.331], [7.174, 6.453, 22.523], [10.678, 3.734, 22.334], [10.674, 4.983, 23.92], [3.672, 1.205, 22.526], [7.767, 9.648, 17.022], [5.422, 3.688, 24.282], [1.927, 8.934, 24.283], [8.854, 0.894, 16.961], [10.674, 6.453, 22.527], [5.416, 10.436, 20.615], [1.927, 3.687, 24.294], [1.924, 0.876, 24.344], [8.924, 0.88, 24.343], [2.034, 0.872, 16.63], [8.921, 6.132, 24.341], [7.182, 3.732, 22.334], [5.426, 0.878, 24.336], [7.193, 2.635, 18.691], [5.425, 2.319, 22.81], [7.182, 8.982, 22.328], [2.027, 1.142, 18.605], [1.924, 7.568, 22.809], [1.923, 6.13, 24.341], [8.925, 7.57, 22.809], [8.88, 6.583, 18.886], [8.922, 2.558, 20.658], [10.485, 7.807, 18.593], [1.073, 4.015, 15.649], [3.904, 0.087, 18.56], [10.675, 10.23, 23.914], [3.636, 9.109, 20.189], [9.176, 5.048, 20.193], [8.571, 8.811, 15.47], [3.676, 6.454, 22.527], [7.177, 10.234, 23.913], [10.677, 8.983, 22.327], [8.819, 7.759, 20.674], [7.317, 3.929, 20.165], [3.697, 7.926, 18.577], [1.924, 2.321, 22.818], [8.927, 2.323, 22.816], [3.674, 10.23, 23.913], [8.93, 3.688, 24.293], [8.101, 0.756, 14.174], [3.679, 2.574, 18.669], [3.674, 4.982, 23.918], [7.178, 1.204, 22.524], [8.963, 10.272, 20.435], [5.426, 6.13, 24.344], [8.928, 8.937, 24.284], [5.415, 6.79, 18.637], [3.674, 8.982, 22.326], [1.937, 7.896, 20.734], [5.538, 7.842, 20.567], [4.442, 4.383, 13.679], [10.569, 2.674, 18.525], [7.099, 0.148, 18.783], [10.242, 4.376, 12.43], [6.868, 9.494, 14.091], [9.797, 3.498, 16.532], [2.856, 2.603, 14.761], [6.488, 5.448, 15.104], [3.796, 9.209, 16.299], [5.196, 6.691, 16.704], [4.93, -0.156, 13.526], [10.698, 0.085, 18.67], [8.553, 3.408, 14.635], [10.55, 10.432, 15.081], [7.368, 8.086, 18.422], [1.675, 6.237, 17.232]]}, "run_times": ["melt and quench of 2 cells with the learned potential PET-MAD, 64 runs (161 atoms): 1,936 to 6,638 s each on 4 vCPUs (AMD EPYC, Intel Xeon).", "r²SCAN relaxation, 128 runs (161 atoms): 107 to 960 s each on 16 vCPUs (AMD EPYC, Intel Xeon).", "HSE06 single point, 4 runs (161 atoms): 423 to 945 s each on 16 vCPUs (AMD EPYC, Intel Xeon)."]}